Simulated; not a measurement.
{"step": "CH3CH* → CH2CH* + H*", "face": "D0₂₃-ZrAl₃(110)", "about": "Part of a network of reactions for the thermal atomic layer deposition of ZrAl3 on itself. The slab was cut from the crystal at rev-vdW-DF2's lattice (a = 4.007, c = 17.296 Å), and is 8.6 Å thick, with its lowest 57% of atoms held and Al outermost. In rev-vdW-DF2 it had the lowest surface energy of 26 endings of 5 low-index faces that aren't polar, each in its smallest cell, at chemical potentials midway between those of the film's equilibria with its two neighbouring solids. In rev-vdW-DF2's tests of this slab with Cl, CO and an adatom, a finer k-mesh than the energies' moved an energy of adsorption by up to 0.03 eV (1.9%), a wider cell (where the site was the same) by 0.01 eV (0.7%), and more held layers by 0.05 eV (3.6%), where the percentages are of those energies' mean size. The film is taken to be this form of the crystal, though it may grow in another, or be amorphous.", "method": "Plane-wave PAW DFT in our DFT code. rev-vdW-DF2 made the structures and vibrations, from starts that learned potentials proposed, and r²SCAN+rVV10, optB88-vdW and RPBE are single points on those structures. optB88-vdW is close kin to rev-vdW-DF2, so their agreement shows little, and RPBE has no dispersion, so it binds large fragments too weakly. A star marks what is adsorbed. Each fragment is alone in its cell on a clean face, where a film that grows is crowded and rough. Energies are electronic, with no zero-point energy unless they say so. The slab is Al66Zr18, with its lowest 48 atoms held, in a cell of 1.47 nm² by 25 Å, with a dipole correction. Its k-mesh is 2×2 shifted for structures and 3×3 shifted for energies, which are extrapolated from a Gaussian smearing of 0.2 eV. Each energy had a search for lower electronic states. rev-vdW-DF2's also tested for a magnet, and the other methods have spin only where it found one. Wavenumbers are with the slab held still, so by the reduced mass the stretch of a bond to one of its atoms is too low, by up to about half where that atom is much the lighter. Reactants and products are each at their lowest found, and apart, from runs that aren't among those timed here. Atoms count as bonded within 1.22 times the sum of their covalent radii plus 0.1 Å, and hollows of different stacking aren't told apart.", "search": "The learned potential PET-MAD began 18 scans and 40 guesses with the bonds half made, and refined the lowest, which it also tried at 24 other places. Another learned potential climbed from 32 copies of the lowest tops. DFT tried 3 of the lowest paths, and a lower one may exist. Moves between sites and conformers are taken to be faster than the step. One calculator jumped between all these structures, which is the likely cause of any warning on its trajectory's energy.", "known_errors": ["Against 15 barriers of small molecules on Ru, Rh, Ir and NiAl, derived from measurements (three are those of functionals that match molecular beams, one of them RPBE), the mean absolute error was 0.41 eV (46% of the mean size) in rev-vdW-DF2, 0.50 (55%) in r²SCAN+rVV10, 0.35 (39%) in optB88-vdW and 0.16 (18%) in RPBE. On average rev-vdW-DF2 put the 7 from the gas 0.56 eV (77%) too low, the 5 splittings on the surface 0.29 eV (31%) too low and the 3 recombinations 0.28 eV (22%) too high. In rev-vdW-DF2, 29 differences between them of over 0.2 eV (0.87 on average) were 58% off, and 86% had the right sign. So rev-vdW-DF2 missed our pass mark (0.2 eV and 25%, with differences under 50% off and 85% right in sign). RPBE met it. Trends between faces are barely tested. No measured case had a halogen, a precursor or a large ligand, or was on Mo or a silicide.", "A random 162 steps were searched again on PET-MAD alone, about three times as hard and from another seed. In rev-vdW-DF2 its top was over 0.1 eV lower (about 14% of a typical barrier) in 24, and that much higher in 11. Only 10 of the lower ones were converged saddles that lead to the products, and those were at most 0.5 eV lower.", "As a test of the program alone, VASP made r²SCAN+rVV10 single points on the same structures for 1099 steps of smaller fragments without spin. Its barriers differed from our DFT code's by a mean 0.004 eV (0.6% of their mean size), and by at most 0.03."], "outcome": "The top is a saddle that was converged on DFT's forces, with a negative curvature along its mode. DFT relaxations from its two sides gave the structures before and after it. Those could stop at 0.05 eV/Å, so either may be a shelf and no true minimum.", "top_above_the_reactants_eV": {"rev-vdW-DF2": 1.23, "r²SCAN+rVV10": 1.24, "optB88-vdW": 1.3, "RPBE": 1.35, "range": "0.12 eV, 9% of their mean size (0.07 eV without RPBE)"}, "reaction_energy_eV": {"rev-vdW-DF2": 0.49, "r²SCAN+rVV10": 0.46, "optB88-vdW": 0.51, "RPBE": 0.55, "range": "0.09 eV, 18% of their mean size (0.05 eV without RPBE)", "signs": "agree"}, "rates": {"about": "By transition-state theory, at kT/h over the highest in free energy of the top and the two sides, with no tunnelling, diffusion or count of equivalent paths. Where two fragments meet, a constant is per site, and is to be multiplied by both coverages. The adsorbate's atoms vibrate harmonically on a rigid slab, with imaginary modes and those under 50 cm⁻¹ raised to that, which understates the entropy of what is loosely bound.", "°C": [200, 300, 400], "forward": {"rev-vdW-DF2_zero_point_change_to_the_top_eV": -0.15, "rev-vdW-DF2_prefactor_over_the_top_at_300_°C_per_s": "2.6e+12", "log10_rate_constant_per_s": {"rev-vdW-DF2": [0.8, 2.9, 4.4], "r²SCAN+rVV10": [0.8, 2.9, 4.3], "optB88-vdW": [0.1, 2.3, 3.8], "RPBE": [-0.4, 1.8, 3.5], "range": [1.2, 1.1, 0.9], "range_without_RPBE": [0.7, 0.6, 0.6]}}, "backward": {"rev-vdW-DF2_zero_point_change_to_the_top_eV": -0.01, "rev-vdW-DF2_prefactor_over_the_top_at_300_°C_per_s": "4.1e+12", "log10_rate_constant_per_s": {"rev-vdW-DF2": [4.8, 6.2, 7.2], "r²SCAN+rVV10": [4.5, 5.9, 6.9], "optB88-vdW": [4.3, 5.8, 6.8], "RPBE": [4.2, 5.7, 6.7], "range": [0.6, 0.5, 0.5], "range_without_RPBE": [0.5, 0.4, 0.4]}}}, "in_rev-vdW-DF2": {"apart": {"CH3CH*": "C to 2 Al", "CH2CH*": "C to 2 Al; C to 1 Al", "H*": "H to 2 Al"}, "along_the_path": {"before": {"eV_against_the_top_on_the_structures_mesh": -1.2, "parting_C3–H6_Å": 1.1, "bonded": "C to 2 Al"}, "top": {"eV_against_the_top_on_the_structures_mesh": 0.0, "parting_C3–H6_Å": 1.56, "bonded": "C to 2 Al; C to 1 Al; H to 1 Al"}, "after": {"eV_against_the_top_on_the_structures_mesh": -0.59, "parting_C3–H6_Å": 2.73, "bonded": "C to 2 Al; C to 1 Al; H to 1 Al and 1 Zr"}}, "at_the_top": {"bonds_to_the_slab_Å": {"C1–Al(s)": [2.01, 2.07], "C3–Al(s)": [2.33], "H6–Al(s)": [1.81]}, "own_bonds_Å": {"C1–H2": 1.1, "C1–C3": 1.44, "C3–H4": 1.1, "C3–H5": 1.1}, "bader_charge_e": -1.57, "bader_charges_e": {"C1": -1.14, "H2": 0.03, "C3": -0.13, "H4": 0.04, "H5": 0.04, "H6": -0.41}, "work_function_eV": {"clean": 4.21, "with_it": 4.03}, "largest_move_of_a_slab_atom_Å": 0.22, "wavenumbers_cm-1": "1070i 127 219 315 416 437 467 736 904 987 1106 1171 1207 1364 1410 2949 2986 3042", "structure_Å": "C1 0.00 0.00 1.47; H2 0.77 -0.51 2.07; C3 -0.27 1.36 1.86; H4 0.23 1.78 2.74; H5 -1.27 1.77 1.67; H6 0.24 2.37 0.78; Al(s) -1.05 -1.05 0.12; Al(s) 1.08 0.97 0.00"}}, "run_times": ["a search for a fragment's poses with the learned potential PET-MAD (90 atoms): 259 s on 16 vCPUs (Intel Xeon).", "a search for a step's saddles with the learned potential PET-MAD (90 atoms): 1,300 s on 16 vCPUs (Intel Xeon).", "rev-vdW-DF2 search for a saddle and its ends in our DFT code, with the learned potential PET-MAD choosing the steps (90 atoms): 1,196 s on 16 vCPUs (Intel Xeon).", "rev-vdW-DF2 relaxation of a slab in our DFT code (84 atoms): 34 s on 16 vCPUs (Intel Xeon).", "rev-vdW-DF2 single point on a slab in our DFT code, with a search for lower electronic states, 3 runs (84 to 90 atoms): 63 to 272 s each on 16 vCPUs (AMD EPYC, Intel Xeon).", "r²SCAN+rVV10 single point on a slab in our DFT code, with a search for lower electronic states, 2 runs (84 to 90 atoms): 99 to 147 s each on 16 vCPUs (AMD EPYC).", "optB88-vdW single point on a slab in our DFT code, with a search for lower electronic states, 2 runs (84 to 90 atoms): 56 to 108 s each on 16 vCPUs (AMD EPYC, Intel Xeon).", "RPBE single point on a slab in our DFT code, with a search for lower electronic states, 2 runs (84 to 90 atoms): 31 s each on 16 vCPUs (AMD EPYC).", "searches for saddles and their ends with a learned potential, and not DFT (90 atoms): 23 s on one shared H100.", "rev-vdW-DF2 force constants of an adsorbate by finite differences in our DFT code (90 atoms): 580 s on 16 vCPUs (AMD EPYC)."]}